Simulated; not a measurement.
{"material": "amorphous Zn₀.₆Si₀.₄O₁.₄ on GaN", "family": "amorphous insulators on GaN and silicon carbide", "design": {"channel": "GaN", "host": "Zn", "guest": "Si", "share": 0.4, "nitrogen": 0}, "what": "one cell of amorphous Zn₀.₆Si₀.₄O₁.₄", "formula": "Zn32O74Si21", "method": "Quenched from the melt with the learned potential PET-MAD, which also gave the vibrations, and relaxed with its cell in r²SCAN (our DFT code). The gap with vibrations is from one snapshot, so its difference from the gap at rest is noisy. A gap is at Γ. It passes over one filled level for every 20 anions, and up to as many empty ones that are spread over fewer than ten atoms. The optical permittivity is from r²SCAN in VASP.", "check_against_measurements": {"summary": "Barriers for holes were compared with 18 photoemission values from three groups, mostly of simple oxides on GaN. A change of insulator within one group's values was 0.63 eV off, against 1.03 eV for predicting no change, but among the metal oxides alone it was hardly better than predicting no change. Barriers for electrons failed the same check (1.6 eV off, no better than no change), and oxynitrides, the interface's own dipole and the other properties are unchecked.", "properties": {"barrier for holes": {"bar": "missed, with an error in a change of 0.63 eV, where 0.5 was allowed and predicting no change gives 1.03", "least_change_taken_as_resolved": "0.65 eV"}}, "failed": {"barrier for electrons": "an error in a change of 1.63 eV, against a bar of 0.50 and 1.60 for predicting no change"}}, "known_limit": "Against 12 measured cases on GaN and SiC, ten of this method's conduction edges were within about 0.8 eV, as often high as low. MgO's was about 3 eV too low, and that of an oxide of Al and Ti 1.5 eV too high. So a change in the barrier for electrons between insulators was no better than predicting none.", "caveats": ["By our own rule, a cell is partly crystallised if its cations' strongest Bragg peak is over half a perfect crystal's. Glassy ones have 0.15 to 0.4 of it, and some lie between.", "The hybrid's gaps of these glasses can miss those of real films by about 2 eV either way. Silica's is 9.9 eV against a measured 8.9 (Afanas'ev and Stesmans, 2000), and MgO's barriers on GaN are 2.3 eV for holes and 0.1 for electrons, against a measured 1.2 and 2.8 (Supardan and colleagues, 2019)."], "quench_ps": 15.6, "partly_crystallised": false, "density_g_cm3": 3.816, "optical_permittivity_zz": 2.801, "gap_ev": {"r2scan": 3.072, "hse06": 4.39, "dielectric_dependent_pbe0": 6.236, "dielectric_dependent_pbe0_with_vibrations": 5.949}, "cations": {"Si": {"anions_around": 4.0, "median_bond_angstrom": 1.626}, "Zn": {"anions_around": 3.906, "median_bond_angstrom": 1.983}}, "largest_force_left_ev_angstrom": 0.049, "structure_from_learned_potential": {"lattice_angstrom": [[11.819, 0.0, 0.0], [0.0, 11.819, 0.0], [0.0, 0.0, 11.819]], "sites_fractional": [["Si", 0.9768, 0.8622, 0.308], ["O", 0.2442, 0.6003, 0.2081], ["O", 0.385, 0.3275, 0.4672], ["Zn", 0.1238, 0.8076, 0.0885], ["Zn", 0.3603, 0.3609, 0.7294], ["Si", 0.9927, 0.1772, 0.7435], ["O", 0.49, 0.4397, 0.6851], ["Zn", 0.4409, 0.1918, 0.5296], ["O", 0.9156, 0.3376, 0.3997], ["O", 0.8914, 0.7562, 0.863], ["O", 0.7585, 0.0704, 0.5392], ["O", 0.8625, 0.833, 0.2392], ["Zn", 0.8422, 0.7742, 0.5574], ["O", 0.8645, 0.5147, 0.0627], ["Si", 0.4449, 0.3262, 0.9759], ["O", 0.3667, 0.542, 0.4393], ["Si", 0.994, 0.42, 0.4784], ["O", 0.9736, 0.1236, 0.0865], ["O", 0.6987, 0.0424, 0.0793], ["O", 0.8614, 0.5305, 0.7816], ["O", 0.7338, 0.6612, 0.3061], ["Zn", 0.7353, 0.2117, 0.6286], ["Zn", 0.8445, 0.0776, 0.4042], ["O", 0.4851, 0.0429, 0.4976], ["O", 0.4234, 0.1584, 0.2712], ["O", 0.194, 0.9436, 0.4921], ["O", 0.0887, 0.5959, 0.8101], ["O", 0.0073, 0.3822, 0.9622], ["Zn", 0.1798, 0.3527, 0.9866], ["Si", 0.8188, 0.5135, 0.654], ["O", 0.5518, 0.2534, 0.0397], ["O", 0.287, 0.785, 0.0728], ["Zn", 0.4766, 0.2833, 0.1997], ["Zn", 0.2744, 0.8875, 0.808], ["Zn", 0.9324, 0.626, 0.9519], ["O", 0.921, 0.4416, 0.5916], ["Si", 0.2321, 0.0703, 0.9914], ["Si", 0.0422, 0.659, 0.4764], ["O", 0.7158, 0.419, 0.6478], ["O", 0.7451, 0.852, 0.4311], ["Si", 0.4402, 0.7027, 0.8044], ["O", 0.3228, 0.053, 0.095], ["O", 0.1546, 0.8431, 0.7133], ["Zn", 0.0708, 0.9611, 0.6044], ["Zn", 0.8236, 0.0014, 0.6866], ["Zn", 0.5746, 0.9281, 0.7781], ["O", 0.5399, 0.077, 0.8245], ["O", 0.4156, 0.7434, 0.2412], ["Si", 0.5227, 0.5627, 0.9983], ["O", 0.1887, 0.1361, 0.2615], ["Si", 0.3161, 0.0896, 0.2321], ["O", 0.5894, 0.2578, 0.5909], ["Zn", 0.9995, 0.4441, 0.8008], ["O", 0.3875, 0.269, 0.8695], ["O", 0.1767, 0.1921, 0.0079], ["O", 0.1245, 0.9774, 0.0057], ["O", 0.0517, 0.3006, 0.7452], ["Zn", 0.8156, 0.1451, 0.1134], ["O", 0.249, 0.4718, 0.9129], ["Zn", 0.3942, 0.129, 0.7801], ["O", 0.9913, 0.761, 0.4001], ["Si", 0.8482, 0.3181, 0.2813], ["O", 0.0429, 0.6714, 0.063], ["O", 0.1782, 0.6599, 0.4924], ["O", 0.0077, 0.5409, 0.4124], ["Si", 0.3366, 0.6802, 0.1476], ["Si", 0.2203, 0.5519, 0.8085], ["O", 0.9274, 0.8888, 0.6403], ["Zn", 0.3577, 0.9608, 0.4567], ["Si", 0.6543, 0.9116, 0.0939], ["O", 0.1549, 0.3942, 0.1555], ["O", 0.3098, 0.6594, 0.8128], ["Zn", 0.0168, 0.7442, 0.7432], ["O", 0.8126, 0.1844, 0.2812], ["O", 0.7435, 0.9252, 0.8116], ["O", 0.2873, 0.0359, 0.8722], ["O", 0.4305, 0.8398, 0.8123], ["O", 0.46, 0.4269, 0.2759], ["O", 0.5043, 0.4424, 0.9355], ["O", 0.5756, 0.4527, 0.474], ["O", 0.9066, 0.9474, 0.9703], ["O", 0.9703, 0.9837, 0.3751], ["O", 0.744, 0.4005, 0.2478], ["Zn", 0.0949, 0.233, 0.1614], ["Zn", 0.2257, 0.7934, 0.5733], ["O", 0.7282, 0.8273, 0.0117], ["Zn", 0.3072, 0.4457, 0.1971], ["Zn", 0.5687, 0.0905, 0.9804], ["Zn", 0.4017, 0.8907, 0.1526], ["O", 0.088, 0.876, 0.2321], ["O", 0.061, 0.1204, 0.6366], ["O", 0.5921, 0.8642, 0.6245], ["Zn", 0.4055, 0.6907, 0.3898], ["Zn", 0.6297, 0.9733, 0.5033], ["O", 0.7988, 0.2965, 0.0253], ["O", 0.769, 0.6194, 0.5783], ["O", 0.4915, 0.6739, 0.6806], ["O", 0.014, 0.1035, 0.858], ["O", 0.6513, 0.8615, 0.2228], ["O", 0.1201, 0.3742, 0.5071], ["O", 0.4146, 0.5927, 0.0758], ["O", 0.3213, 0.2092, 0.6558], ["Zn", 0.6672, 0.3746, 0.0779], ["Si", 0.9049, 0.3825, 0.0503], ["Si", 0.5862, 0.3949, 0.607], ["O", 0.3853, 0.8049, 0.5294], ["O", 0.9445, 0.3364, 0.1799], ["Zn", 0.1029, 0.5446, 0.1315], ["O", 0.5562, 0.7045, 0.465], ["Si", 0.5112, 0.7634, 0.5793], ["O", 0.3624, 0.3378, 0.083], ["Si", 0.0017, 0.0434, 0.9798], ["Si", 0.8169, 0.862, 0.9096], ["Zn", 0.1681, 0.2549, 0.6168], ["Si", 0.4465, 0.4332, 0.4132], ["O", 0.9823, 0.674, 0.5967], ["O", 0.5279, 0.6575, 0.9], ["O", 0.2439, 0.4777, 0.6929], ["O", 0.6328, 0.537, 0.0752], ["O", 0.5244, 0.9286, 0.0545], ["Si", 0.744, 0.7997, 0.304], ["O", 0.3245, 0.9638, 0.2902], ["Zn", 0.2366, 0.5015, 0.531], ["O", 0.8559, 0.1676, 0.7239], ["Zn", 0.7592, 0.5612, 0.1825], ["Zn", 0.672, 0.5938, 0.4478], ["Zn", 0.1434, 0.9969, 0.3443]]}, "structure_after_r2scan": {"lattice_angstrom": [[12.132, -0.284, -0.472], [-0.284, 12.097, 0.263], [-0.472, 0.263, 11.493]], "sites_fractional": [["Si", 0.9856, 0.8345, 0.282], ["O", 0.2305, 0.5928, 0.1395], ["O", 0.3642, 0.3449, 0.4614], ["Zn", 0.1065, 0.7997, 0.0458], ["Zn", 0.3962, 0.3432, 0.7293], ["Si", 0.9892, 0.1762, 0.7429], ["O", 0.5212, 0.3104, 0.652], ["Zn", 0.415, 0.2141, 0.5403], ["O", 0.9052, 0.3423, 0.4284], ["O", 0.822, 0.7618, 0.8579], ["O", 0.7518, 0.0571, 0.5115], ["O", 0.8659, 0.7845, 0.2296], ["Zn", 0.8526, 0.7721, 0.5938], ["O", 0.8624, 0.5394, 0.0743], ["Si", 0.4589, 0.3276, 0.9802], ["O", 0.352, 0.5581, 0.4439], ["Si", 0.9829, 0.4302, 0.5067], ["O", 0.9753, 0.1157, 0.0909], ["O", 0.7057, 0.0561, 0.0794], ["O", 0.8722, 0.5348, 0.7989], ["O", 0.7084, 0.6544, 0.3063], ["Zn", 0.7969, 0.2171, 0.5196], ["Zn", 0.8608, 0.9692, 0.4494], ["O", 0.4598, 0.0707, 0.5308], ["O", 0.4103, 0.1552, 0.2765], ["O", 0.1898, 0.9468, 0.5184], ["O", 0.1216, 0.5559, 0.7608], ["O", 0.0122, 0.429, 0.9838], ["Zn", 0.23, 0.3238, 0.9956], ["Si", 0.813, 0.5168, 0.6705], ["O", 0.57, 0.2633, 0.0265], ["O", 0.2748, 0.78, 0.0173], ["Zn", 0.4382, 0.2999, 0.2478], ["Zn", 0.292, 0.857, 0.861], ["Zn", 0.8824, 0.6352, 0.9333], ["O", 0.9108, 0.4461, 0.617], ["Si", 0.2197, 0.0549, 0.9882], ["Si", 0.0449, 0.6656, 0.4968], ["O", 0.7046, 0.4335, 0.6695], ["O", 0.7832, 0.8216, 0.4341], ["Si", 0.4554, 0.7006, 0.7964], ["O", 0.3012, 0.0335, 0.1073], ["O", 0.1699, 0.8344, 0.7371], ["Zn", 0.0839, 0.958, 0.6488], ["Zn", 0.8151, 0.0175, 0.6821], ["Zn", 0.5657, 0.9411, 0.773], ["O", 0.5215, 0.0747, 0.8275], ["O", 0.3794, 0.7455, 0.2214], ["Si", 0.5243, 0.5614, 0.9939], ["O", 0.1856, 0.1103, 0.2738], ["Si", 0.3076, 0.0728, 0.245], ["O", 0.6649, 0.2904, 0.495], ["Zn", 0.0043, 0.438, 0.8061], ["O", 0.3827, 0.2636, 0.8822], ["O", 0.1745, 0.1759, 0.989], ["O", 0.105, 0.9733, 0.993], ["O", 0.0515, 0.2956, 0.7659], ["Zn", 0.827, 0.1581, 0.123], ["O", 0.2429, 0.4706, 0.9274], ["Zn", 0.3754, 0.1199, 0.7911], ["O", 0.0234, 0.7611, 0.3985], ["Si", 0.8568, 0.3289, 0.2898], ["O", 0.0489, 0.6843, 0.9449], ["O", 0.177, 0.6556, 0.5267], ["O", 0.9932, 0.5507, 0.4402], ["Si", 0.3282, 0.6828, 0.1052], ["Si", 0.2491, 0.5287, 0.7991], ["O", 0.9206, 0.9224, 0.6169], ["Zn", 0.3464, 0.9697, 0.4821], ["Si", 0.6513, 0.9309, 0.103], ["O", 0.1777, 0.3463, 0.1521], ["O", 0.3315, 0.6412, 0.8051], ["Zn", 0.0695, 0.7062, 0.775], ["O", 0.8315, 0.1989, 0.2825], ["O", 0.7328, 0.9557, 0.8075], ["O", 0.2805, 0.0167, 0.8794], ["O", 0.4387, 0.8312, 0.8091], ["O", 0.4391, 0.4528, 0.2822], ["O", 0.4857, 0.4505, 0.9213], ["O", 0.5557, 0.4739, 0.4909], ["O", 0.8934, 0.9334, 0.9842], ["O", 0.9691, 0.9582, 0.3344], ["O", 0.75, 0.403, 0.2527], ["Zn", 0.1, 0.21, 0.1553], ["Zn", 0.2312, 0.7954, 0.5929], ["O", 0.6937, 0.851, 0.0068], ["Zn", 0.2894, 0.4506, 0.1936], ["Zn", 0.5782, 0.1094, 0.9769], ["Zn", 0.4095, 0.899, 0.1753], ["O", 0.0798, 0.8408, 0.1948], ["O", 0.0747, 0.1169, 0.665], ["O", 0.5802, 0.8865, 0.6126], ["Zn", 0.3867, 0.7049, 0.3818], ["Zn", 0.6017, 0.0323, 0.5182], ["O", 0.8191, 0.3183, 0.0346], ["O", 0.7719, 0.6245, 0.5909], ["O", 0.5007, 0.6825, 0.6704], ["O", 0.967, 0.099, 0.8587], ["O", 0.6748, 0.8724, 0.2326], ["O", 0.1069, 0.3876, 0.5377], ["O", 0.4263, 0.6128, 0.0601], ["O", 0.3076, 0.2075, 0.6623], ["Zn", 0.6822, 0.3685, 0.0888], ["Si", 0.9134, 0.4153, 0.0707], ["Si", 0.6153, 0.3714, 0.58], ["O", 0.3771, 0.8085, 0.5236], ["O", 0.9554, 0.3759, 0.2067], ["Zn", 0.1243, 0.5486, 0.0097], ["O", 0.545, 0.7263, 0.4526], ["Si", 0.5072, 0.7798, 0.5685], ["O", 0.3872, 0.3435, 0.089], ["Si", 0.984, 0.0346, 0.9838], ["Si", 0.7867, 0.8725, 0.9111], ["Zn", 0.1644, 0.2626, 0.6422], ["Si", 0.429, 0.4562, 0.4227], ["O", 0.9921, 0.6971, 0.615], ["O", 0.5484, 0.6536, 0.8917], ["O", 0.2923, 0.4552, 0.6986], ["O", 0.6274, 0.5226, 0.0787], ["O", 0.5207, 0.9516, 0.0815], ["Si", 0.755, 0.783, 0.3026], ["O", 0.3359, 0.9544, 0.3111], ["Zn", 0.2316, 0.5033, 0.5397], ["O", 0.8677, 0.1789, 0.6734], ["Zn", 0.7544, 0.5609, 0.1917], ["Zn", 0.6557, 0.6162, 0.4631], ["Zn", 0.1206, 0.0017, 0.3758]]}, "run_times": ["r²SCAN and HSE06 on the channel's crystal in our DFT code (4 atoms): 11 s on 16 vCPUs (Intel Xeon).", "melt, quench and vibrations of the glass with PET-MAD, 6 runs (127 atoms): 2,845 to 3,026 s each on 4 vCPUs (AMD EPYC).", "r²SCAN relaxation of the glass in our DFT code, 6 runs (127 atoms): 466 to 552 s each on 16 vCPUs (AMD EPYC, Intel Xeon).", "levels of the glass in our DFT code, once with HSE06 and twice with dielectric-dependent PBE0, 6 runs (127 atoms): 373 to 699 s each on 16 vCPUs (AMD EPYC).", "melt and quench of the insulator on the channel with PET-MAD, 10 runs (309 atoms): 1,038 to 3,419 s each on 16 vCPUs (AMD EPYC, Intel Xeon).", "r²SCAN relaxation of the stack in our DFT code, 10 runs (399 atoms): 291 to 876 s each on 16 vCPUs (AMD EPYC, Intel Xeon)."]}